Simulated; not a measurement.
{"formula": "MnCoSn", "space_group": "Pmmn", "property": "plasma frequency and Fermi velocity", "method": {"name": "r²SCAN", "program": "The DFT code and BoltzTraP2 26.3.1", "known_error": "In our tests on 28 metals, its plasma frequencies missed the measured ones by 13% in the median and were mostly too high, most of all in the magnets Fe and FeSn, at 1.7 and 2.6 times the measured."}, "notes": ["BoltzTraP2 interpolated the bands from 714 irreducible k-points. The sums over the Fermi surface are at 300 K, without spin–orbit coupling. The plasma frequency is Drude's, unscreened. All electrons are taken to have one mean free path λ, which isn't calculated. Correlations that make electrons heavier are left out.", "These are the figures of the magnetic order that is given, and can change much with that order.", "The remaining notes are on the crystal's structure and ground state.", "r²SCAN puts the magnetic metals Cr, Fe and Co too low in energy beside many of their compounds, so one that has been made can seem unstable, most of all where that element is among its competing phases. r²SCAN puts grey tin, the reference for Sn, about 0.1 eV per atom too far below white tin, the metal (against the real difference in Mehl et al., arXiv:2010.07168). So a metal's formation energy can be about 0.1 eV too high for each Sn atom, as our fit to measured intermetallics also finds, with a wide scatter. That changes its energy above the hull only where elemental Sn is a competing phase.", "r²SCAN can give a metal moments that are too large, or that the real one lacks, and can choose the wrong order.", "r²SCAN's large moments on Mn made several metals' volumes over 5% too large in our tests."], "caution": "The crystal's structure or ground state is in some doubt; see the notes after the results.", "structure": {"origin_choice": 2, "cell": {"a": 4.111, "b": 5.39, "c": 8.387}, "sites": [["Mn", "4e", 0.25, 0.0003, 0.2479], ["Co", "2a", 0.25, 0.25, 0.6508], ["Co", "2b", 0.25, 0.75, 0.8474], ["Sn", "2a", 0.25, 0.25, 0.9502], ["Sn", "2b", 0.25, 0.75, 0.5488]], "relaxed_in": "r²SCAN", "starting_structure": "a calculated one from the Open Quantum Materials Database"}, "values": {"plasma_frequency_eV": 2.45, "rms_fermi_velocity_1e5_m_per_s": 3.03, "resistivity_times_mean_free_path_1e-16_ohm_m2": 27.2, "lowest_plasma_frequency_eV": 1.28, "highest_plasma_frequency_eV": 3.48, "resistivity_times_mean_free_path_along_best_axis_1e-16_ohm_m2": 14.2, "resistivity_times_mean_free_path_along_worst_axis_1e-16_ohm_m2": 88.7}, "ground_state": {"method": "r²SCAN", "program": "dft", "energy_above_hull_meV_per_atom": 118, "magnetic_order": "antiferromagnetic"}, "notes_on_the_results": {"notes": ["The plasma frequency is 3.48 eV along a, 2.07 along b and 1.28 along c, with a root mean square of 2.45. On their own k-mesh, these sums have 0.39 states per eV and atom at the Fermi level.", "The resistivity times λ is 14.2 × 10⁻¹⁶ Ω m² along a, 34.7 along b and 88.7 along c, with a harmonic mean of 27.2.", "The remaining notes are on the crystal's structure and ground state.", "The crystal's structure is within 0.1 Å of space group Cmcm.", "The crystal's relaxation began in space group P6_3/mmc with 6 atoms in the primitive cell, and didn't keep that symmetry.", "Against the structure on which the magnetic orders were first compared, the lowest one's relaxation strains the crystal by up to 10.5% and shifts atoms by up to 0.52 Å."]}, "run_times": {"this_property": ["r²SCAN single point with band energies, 12 runs (24 atoms, 252 k-points, spin-polarised): from 54 s (bands at 52 k-points) to 2.6 min (bands at 280 k-points) on 16 vCPUs (AMD EPYC), summing to 22 min.", "BoltzTraP2, band interpolation and Boltzmann transport, 4 runs (24 atoms, 24 bands): from 6 s (52 irreducible k-points) to 8 s (714 irreducible k-points) on 4 vCPUs, summing to 28 s.", "Together these used 5.9 vCPU-hours."]}}